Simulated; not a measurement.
{"formula": "GaAlN2", "space_group": "P-4m2", "property": "Raman spectrum", "method": {"name": "harmonic modes at Γ, from force constants, Born charges and Raman tensors by perturbation theory in r²SCAN, with Placzek's formula for a powder's areas at 532 nm and 300 K, off resonance", "program": "The DFT code, with our own scripts for the modes, their symmetries and their areas", "known_error": "In our tests on 40 insulators, half of 110 measured Raman lines were met within 1.4%, and nine in ten within 7%; the line of largest area was the one that is measured strongest in 8 of 10 crystals (whose spectra we took from memory), and no efficiency was set against a measured one."}, "notes": ["Strongest means of largest area. Widths aren't calculated, and a narrow line may stand taller.", "Only a few kinds of bond are examined in naming a mode's motion, so it may also stretch others.", "The remaining notes are on the crystal's structure and ground state.", "The gap in r²SCAN is typically 20 to 30% too narrow, by our tests."], "caution": "Some of these results are doubtful; see the notes after them.", "structure": {"cell": {"a": 3.139, "c": 4.423}, "sites": [["Ga", "1a", 0, 0, 0], ["Al", "1c", 0.5, 0.5, 0.5], ["N", "2g", 0, 0.5, 0.2609]], "relaxed_in": "r²SCAN", "starting_structure": "a calculated one from the Open Quantum Materials Database"}, "values": {"lines_allowed_by_symmetry": 6, "strongest_line_cm-1": 583, "strongest_line_percent_of_area": 44, "strongest_line_efficiency_1e-9_per_cm_per_sr": 47, "total_efficiency_1e-9_per_cm_per_sr": 100, "lines": [{"frequency_cm-1": 264, "symmetry": "E", "area_percent_of_strongest": 14, "kinetic_energy_and_motion": "Al 47%, Ga 36%, N 18%"}, {"frequency_cm-1": 446, "symmetry": "B2", "area_percent_of_strongest": 14, "kinetic_energy_and_motion": "Ga 43%, Al 37%, N 20%"}, {"frequency_cm-1": 583, "symmetry": "E", "area_percent_of_strongest": 100, "kinetic_energy_and_motion": "N 87%; stretches Ga–N"}, {"frequency_cm-1": 628, "symmetry": "B2", "area_percent_of_strongest": 11, "kinetic_energy_and_motion": "N 58%, Al 42%; stretches Al–N"}, {"frequency_cm-1": 675, "symmetry": "E", "area_percent_of_strongest": 5, "kinetic_energy_and_motion": "N 73%, Al 27%; stretches Al–N"}, {"frequency_cm-1": 708, "symmetry": "A1", "area_percent_of_strongest": 81, "kinetic_energy_and_motion": "N 100%; stretches Ga–N and Al–N"}], "optical_modes_by_where_symmetry_allows_them": {"Raman": "A1", "Raman and infrared": "2B2 + 3E"}, "mean_electronic_permittivity": 4.8}, "measured": ["Measured on Al0.5Ga0.5N (alloy, P63mc): electronic permittivity 4.4 (film, in the basal plane, infrared ellipsometry)."], "ground_state": {"method": "r²SCAN", "program": "dft", "energy_above_hull_meV_per_atom": 16, "magnetic_order": "none"}, "notes_on_the_results": {"notes": ["The line at 708 cm⁻¹ is 81% as strong as the strongest, so a small error could make them change places.", "Polar modes are given at their transverse frequencies, with only the Raman area that is scattered within about 15 cm⁻¹ of those. Their longitudinal and oblique waves scatter at other frequencies, up to 835 cm⁻¹, and are left out of the lines, the total and the shares.", "A separate calculation of its harmonic spectrum, by frozen waves, found no imaginary mode at its own wavevectors.", "The remaining notes are on the crystal's structure and ground state.", "Another structure of this formula, one from the Materials Project in space group P3m1, lies 8 meV per atom below the crystal."]}, "run_times": {"this_property": ["r²SCAN DFPT Γ-point phonons, permittivity and Born charges with their ground state (4 atoms, 192 k-points, further k-points of its own for the field's response): 11 s on 4 vCPUs (AMD EPYC).", "r²SCAN DFPT Raman tensors and χ⁽²⁾ with their ground state (4 atoms, 100 k-points, 700-point k-mesh for the density and further k-points of its own for the field's response): 18 s on 16 vCPUs (AMD EPYC).", "Together these used 5.5 vCPU-minutes."]}}